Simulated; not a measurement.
{"formula": "Ag(O2)F", "space_group": "Cmcm", "property": "electronic permittivity and Born charges", "method": {"name": "HSE06 perturbation theory, with the ions held, on the structure from r²SCAN+rVV10, in its magnetic order and averaged over that order's domains", "program": "dft", "known_error": "In our tests of HSE06 on 15 magnetic insulators, beside four in which it gave no value or didn't finish, the electronic permittivity was typically 6% from the measured one, and no crystal's mean error was much over 10%, except in two compounds of Eu, whose values were 20 and 51% too high, but no tested crystal was made of layers or chains."}, "notes": ["The indices and the reflectance, at normal incidence, hold well below the gap and above the vibrations, and the polarisability is by Clausius and Mossotti's relation. A single permittivity is a mean over directions, and the single index and the reflectance follow from the mean electronic permittivity. The principal indices are listed lowest first, and the birefringence is their spread.", "Tensors have x along a and y in the plane of a and b, and a Born tensor is that of the atom at its site's listed position, with a row for each direction of the field.", "The structure's stability wasn't tested in HSE06.", "The remaining notes are on the crystal's structure and ground state.", "Where the moments lie on non-metals, the gap in r²SCAN+rVV10 can be far narrower than a hybrid functional's.", "r²SCAN+rVV10 can choose the wrong magnetic order, or give one to a crystal that really has none."], "caution": "Some of these results are doubtful; see the notes after them.", "structure": {"cell": {"a": 4.219, "b": 11.261, "c": 4.365}, "sites": [["Ag", "4c", 0, 0.166, 0.25], ["O", "8g", 0.1441, 0.4435, 0.25], ["F", "4c", 0, 0.7129, 0.25]], "relaxed_in": "r²SCAN+rVV10", "starting_structure": "a calculated one from the Materials Project"}, "values": {"electronic_permittivity": 3.34, "refractive_index": 1.83, "principal_refractive_indices": [1.737, 1.84, 1.905], "birefringence": 0.168, "reflectance_below_the_gap": 0.086, "electronic_polarisability_Å3_per_formula_unit": 5.43, "electronic_permittivity_tensor": [[3.63, 0, 0], [0, 3.02, 0], [0, 0, 3.39]], "born_charges_e": [{"site": "Ag", "mean": 1.2, "tensor": [[1.39, 0, 0], [0, 1.09, 0], [0, 0, 1.12]]}, {"site": "O", "mean": 0.01, "tensor": [[-0.01, 0.05, 0], [0.3, 0.01, 0], [0, 0, 0.04]]}, {"site": "F", "mean": -1.23, "tensor": [[-1.37, 0, 0], [0, -1.11, 0], [0, 0, -1.21]]}]}, "ground_state": {"method": "r²SCAN+rVV10", "program": "dft", "energy_above_hull_meV_per_atom": 70, "magnetic_order": "antiferromagnetic"}, "notes_on_the_results": {"notes": ["Where the gap without exact exchange is narrow or closed, as it is here, HSE06's electronic permittivity can be far off.", "The remaining notes are on the crystal's structure and ground state.", "The crystal's relaxation moved far from the starting structure.", "The crystal's relaxation began in space group C2/m with 8 atoms in the primitive cell, and ended within 0.03 Å of the higher symmetry of space group Cmcm."]}, "run_times": {"this_property": ["HSE06 single point (16 atoms, 48 k-points, spin-polarised): 67 s on 16 vCPUs (Intel Xeon).", "HSE06 DFPT permittivity and Born charges with their ground state (16 atoms, 48 k-points, further k-points of its own for the field's response, spin-polarised): 10 min on 32 vCPUs (Intel Xeon).", "Together these used 5.8 vCPU-hours."]}}